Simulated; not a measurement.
{"formula": "La2PTe", "space_group": "R3m", "property": "orbital make-up of the electronic states", "method": {"name": "r²SCAN+rVV10, with Löwdin's projections of the states", "program": "our DFT code", "known_error": "In our tests on 61 crystals, our DFT code and VASP agreed within 0.05 eV on a centre and 1 point on a share nine times in ten, but another choice of orbitals often changes a share by 10 to 60% of itself, and typically moves a centre by 0.1 eV, or by 0.3 for an early metal's d and 0.7 for a metal's p."}, "notes": ["Our DFT code projects the states on free atoms' orbitals, made orthogonal by Löwdin's method, and our own script averages over energy, so counts and shares are approximate.", "A shell's centre is the mean energy of the middle 80% of its filled states, over all its element's atoms, and its marks are the means around their 10% and 90% points. Its count includes its share of the bonds, so a formally empty shell has one too.", "Energies are from the Fermi level, and states are counted down to −12 eV, or −17 for La 5d, P 3p, Te 5s and Te 5p. A shell may have gaps between its marks, so its centre is a mean and needn't be a level. Weight in a distant band can pull a mark far out, and the centre too.", "Densities of states are of both spins, and are converged to about 5%, except beside narrow peaks and in dips. Those at the Fermi level are averaged over about 0.1 eV, so beside a steep edge they take in its tail.", "The rest of the states lies in shells that aren't named, such as most elements' outer s, or in no orbital, as between the atoms. Most metals' empty p shells aren't projected on, so their neighbours' counts and shares take in part of that weight.", "The d shell of La is wide enough to take in part of the neighbours' states, so its weight in the filled states and at the Fermi level can be too high.", "The f shell of La is empty in the free atom, so its count is mixed in from other states, and its weight in the filled states and at the Fermi level depends much on the projection.", "These states are calculated without spin–orbit coupling, which would split Te 5p."], "structure": {"cell": {"a": 4.296, "c": 23.046}, "sites": [["La", "3a", 0, 0, 0], ["La", "3a", 0, 0, 0.1915], ["P", "3a", 0, 0, 0.5945], ["Te", "3a", 0, 0, 0.7632]], "relaxed_in": "r²SCAN+rVV10", "starting_structure": "a calculated one from the Alexandria database"}, "values": {"filled_shells": {"La 5d": {"electrons_per_atom": 2.0, "centre_eV": null, "lower_mark_eV": null, "upper_mark_eV": -0.2}, "La 4f": {"electrons_per_atom": 0.2, "centre_eV": -2.34, "lower_mark_eV": -5.4, "upper_mark_eV": -0.6}, "P 3p": {"electrons_per_atom": 3.7, "centre_eV": -2.55, "lower_mark_eV": -3.6, "upper_mark_eV": -2.1}, "Te 5s": {"electrons_per_atom": 1.6, "centre_eV": -11.47, "lower_mark_eV": -11.7, "upper_mark_eV": -11.2}, "Te 5p": {"electrons_per_atom": 4.5, "centre_eV": -3.12, "lower_mark_eV": -4.1, "upper_mark_eV": -2.0}}, "states_at_the_fermi_level_per_eV_per_atom": 0.69, "mean_states_per_eV_per_atom_in_ranges_from_the_fermi_level": {"−1.5 to 0 eV": 0.17, "−0.3 to 0 eV": 0.57, "0 to 0.3 eV": 0.58, "0 to 1.5 eV": 0.72}, "shares_at_the_fermi_level_percent": {"La 5d": 83, "La 4f": 6, "Te 5p": 3, "P 3p": 2, "the rest": 6}, "states_at_the_fermi_level_per_eV_per_atom_of_its_element": {"La 5d": 1.14, "La 4f": 0.086, "P 3p": 0.055, "Te 5s": 0.005, "Te 5p": 0.072}}, "ground_state": {"method": "r²SCAN+rVV10", "program": "our DFT code", "energy_above_hull_meV_per_atom": 62, "magnetic_order": "none"}, "notes_on_the_results": {"notes": ["Part of La 5d lies far down, among the s bands, which pull its lower mark down to −8.0 eV, and can pull its centre too, which comes out at −2.75 eV, so neither is given as a value.", "Within 1.5 eV of the Fermi level the density of states, per eV and atom and averaged over about 0.1 eV, is highest (1.66) at +1.20 eV. Unaveraged, it is under 0.002, as in a gap or a very light band, from about −1.63 to −0.78 eV.", "The remaining notes are on the crystal's structure and ground state.", "The crystal lies 62 meV per atom above another structure of this formula, one from Alexandria in space group R-3m."]}, "run_times": {"this_property": ["Our DFT code, r²SCAN+rVV10 single point with density of states (4 atoms, 10×10×10 k-mesh, 18×18×18 k-mesh for the density of states): 54 s on 16 vCPUs (Intel Xeon)."]}}